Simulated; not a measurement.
{"formula": "Nb2FeB2", "space_group": "Cmmm", "property": "orbital make-up of the electronic states", "method": {"name": "r²SCAN, with Löwdin's projections of the states", "program": "our DFT code", "known_error": "In our tests on 61 crystals, our DFT code and VASP agreed within 0.05 eV on a centre and 1 point on a share nine times in ten, but another choice of orbitals often changes a share by 10 to 60% of itself, and typically moves a centre by 0.1 eV, or by 0.3 for an early metal's d and 0.7 for a metal's p."}, "notes": ["Our DFT code projects the states on free atoms' orbitals, made orthogonal by Löwdin's method, and our own script averages over energy, so counts and shares are approximate.", "A shell's centre is the mean energy of the middle 80% of its filled states, over all its element's atoms, and its marks are the means around their 10% and 90% points. Its count includes its share of the bonds, so a formally empty shell has one too.", "Energies are from the Fermi level, and states are counted down to −12 eV, or −17 for Nb 4d and B 2p. A shell may have gaps between its marks, so its centre is a mean and needn't be a level. Weight in a distant band can pull a mark far out, and the centre too.", "Densities of states are of both spins, and are converged to about 5%, except beside narrow peaks and in dips. Those at the Fermi level are averaged over about 0.1 eV, so beside a steep edge they take in its tail.", "The rest of the states lies in shells that aren't named, such as most elements' outer s, or in no orbital, as between the atoms. Most metals' empty p shells aren't projected on, so their neighbours' counts and shares take in part of that weight.", "The remaining notes are on the crystal's structure and ground state.", "r²SCAN puts the magnetic metals Cr, Fe and Co too low in energy beside many of their compounds, so one that has been made can seem unstable, most of all where that element is among its competing phases.", "r²SCAN can give a metal moments that are too large, or that the real one lacks, and can choose the wrong order."], "caution": "The crystal's structure or ground state is in some doubt; see the notes after the results.", "structure": {"cell": {"a": 3.093, "b": 11.428, "c": 3.262}, "sites": [["Nb", "4i", 0, 0.1356, 0], ["Fe", "2c", 0.5, 0, 0.5], ["B", "4j", 0, 0.2915, 0.5]], "relaxed_in": "r²SCAN", "starting_structure": "a calculated one from the Open Quantum Materials Database"}, "values": {"filled_shells": {"Nb 4d": {"electrons_per_atom": 4.2, "centre_eV": -2.89, "lower_mark_eV": -6.7, "upper_mark_eV": -0.7}, "Fe 3d": {"electrons_per_atom": 6.6, "centre_eV": -2.33, "lower_mark_eV": -4.1, "upper_mark_eV": -0.7}, "B 2p": {"electrons_per_atom": 2.5, "centre_eV": -4.37, "lower_mark_eV": -8.4, "upper_mark_eV": -1.7}}, "states_at_the_fermi_level_per_eV_per_atom": 0.32, "mean_states_per_eV_per_atom_in_ranges_from_the_fermi_level": {"−1.5 to 0 eV": 0.64, "−0.3 to 0 eV": 0.43, "0 to 0.3 eV": 0.25, "0 to 1.5 eV": 0.38}, "shares_at_the_fermi_level_percent": {"Fe 3d": 45, "Nb 4d": 43, "B 2p": 6, "the rest": 6}, "states_at_the_fermi_level_per_eV_per_atom_of_its_element": {"Nb 4d": 0.35, "Fe 3d": 0.73, "B 2p": 0.051}}, "ground_state": {"method": "r²SCAN", "program": "our DFT code", "energy_above_hull_meV_per_atom": 54, "magnetic_order": "ferromagnetic"}, "notes_on_the_results": {"notes": ["Within 1.5 eV of the Fermi level the density of states, per eV and atom and averaged over about 0.1 eV, is highest (0.91) at −1.25 eV. Within 1.5 eV of the Fermi level it is lowest (0.23) at +0.20 eV.", "The remaining notes are on the crystal's structure and ground state.", "Another structure of this formula, one from the Materials Project in space group P4/mbm, lies 36 meV per atom below the crystal."]}, "run_times": {"this_property": ["Our DFT code, r²SCAN single point with density of states (5 atoms, 1,584 k-points, 9,680-point k-mesh for the density of states, spin-polarised): 46 s on 16 vCPUs (Intel Xeon)."]}}